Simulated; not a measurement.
{"formula": "Hf3Zr3GaSb2", "space_group": "P-62m", "property": "surface energy and work function", "of": {"face": "(1 0 -1 0)", "termination": "Zr, with Sb at 0.45 Å beneath it as cut"}, "method": {"name": "r²SCAN on a slab", "program": "dft", "known_error": "In our r²SCAN tests, work functions were 0.2 eV too low on average and up to 0.7 (37 faces of 16 crystals), and five elements' mean surface energies within 21% of measurement; compounds' are untested."}, "notes": ["The surface stress is rough: in our test on one face of a metal, it went from 0.8 to 1.9 N/m with the mesh and the thickness.", "The cut breaks 13.5 Hf–Zr (3.33 Å), 13.5 Zr–Sb (3.02 Å) and 6.8 Hf–Sb (2.92 Å) bonds per nm², for the two new faces together.", "The slab is bare and stoichiometric. A learned potential (PET-OMat) chose its cut and starting positions, from which r²SCAN relaxed it. A reconstruction may have been missed, and no other thickness was tried.", "The values leave out spin–orbit coupling."], "values": {"surface_energy_J_per_m2": 1.76, "work_function_eV": 3.71, "tensile_surface_stress_averaged_over_directions_N_per_m": 0.7, "outer_atoms_move_out_from_slab_middle_A": {"Zr": -0.27}}, "structure": {"cell": {"a": 7.552, "c": 3.922}, "sites": [["Hf", "3f", 0.2418, 0, 0], ["Zr", "3g", 0.598, 0, 0.5], ["Ga", "1b", 0, 0, 0.5], ["Sb", "2c", "1/3", "2/3", 0]], "relaxed_in": "r²SCAN", "starting_structure": "a calculated one from the Open Quantum Materials Database", "slab": {"atoms": 18, "thickness_A": 13.1, "surface_cell": {"a": 3.92, "b": 7.55, "gamma": 90.0}}}, "ground_state": {"method": "r²SCAN", "program": "dft", "energy_above_hull_meV_per_atom": 0, "magnetic_order": "none"}, "run_times": {"this_property": ["The learned potential PET-OMat, first guess at the structure, which DFT may not use (9 atoms): 11 s on 4 vCPUs (AMD EPYC).", "The learned potential PET-OMat, screening and relaxations of candidate slabs, 3 runs (at most 112 atoms): from 26 s (1 face) to 2.7 min (10 faces) on 16 vCPUs, summing to 4.4 min.", "r²SCAN relaxation in a fixed cell, 3 runs (cell with vacuum): from 51 s (27 atoms, 25 k-points, 6 steps) to 80 s (27 atoms, 30 k-points, 4 steps) on 16 vCPUs (Intel Xeon), summing to 3.2 min.", "r²SCAN single point, 3 runs (cell with vacuum): from 51 s (27 atoms, 64 k-points) to 1.9 min (27 atoms, 70 k-points) on 16 vCPUs (Intel Xeon), summing to 4.0 min.", "r²SCAN single point, 3 runs (9 atoms): from 62 s (1,088 k-points) to 3.8 min (1,260 k-points) on 4 vCPUs (Intel Xeon), summing to 8.2 min.", "Together these used 3.7 vCPU-hours.", "These runs were for 3 cuts of its faces together."]}}